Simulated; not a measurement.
{"formula": "SrY2Mg9", "space_group": "R-3m", "property": "orbital make-up of the electronic states", "method": {"name": "r²SCAN, with Löwdin's projections of the states", "program": "our DFT code", "known_error": "In our tests on 61 crystals, our DFT code and VASP agreed within 0.05 eV on a centre and 1 point on a share nine times in ten, but another choice of orbitals often changes a share by 10 to 60% of itself, and typically moves a centre by 0.1 eV, or by 0.3 for an early metal's d and 0.7 for a metal's p."}, "notes": ["Our DFT code projects the states on free atoms' orbitals, made orthogonal by Löwdin's method, and our own script averages over energy, so counts and shares are approximate.", "A shell's centre is the mean energy of the middle 80% of its filled states, over all its element's atoms, and its marks are the means around their 10% and 90% points. Its count includes its share of the bonds, so a formally empty shell has one too.", "Energies are from the Fermi level, and states are counted down to −17 eV. A shell may have gaps between its marks, so its centre is a mean and needn't be a level. Weight in a distant band can pull a mark far out, and the centre too.", "Densities of states are of both spins, and are converged to about 5%, except beside narrow peaks and in dips. Those at the Fermi level are averaged over about 0.1 eV, so beside a steep edge they take in its tail.", "The empty d shell of Sr is projected on for the shares, and not for the counts.", "The d shells of Sr and Y are wide enough to take in part of the neighbours' states, so their weight in the filled states and at the Fermi level can be too high."], "caution": "Some of these results are doubtful; see the notes after them.", "values": {"filled_shells": {"Y 4d": {"electrons_per_atom": 2.4, "centre_eV": -1.03, "lower_mark_eV": -3.0, "upper_mark_eV": -0.1}}, "states_at_the_fermi_level_per_eV_per_atom": 0.74, "mean_states_per_eV_per_atom_in_ranges_from_the_fermi_level": {"−1.5 to 0 eV": 0.6, "−0.3 to 0 eV": 0.75, "0 to 0.3 eV": 0.74, "0 to 1.5 eV": 0.54}, "shares_at_the_fermi_level_percent": {"Y 4d": 44, "Sr 4d": 11, "the rest": 45}, "states_at_the_fermi_level_per_eV_per_atom_of_its_element": {"Sr 4d": 1.0, "Y 4d": 1.93}}, "structure": {"cell": {"a": 6.14, "c": 29.625}, "sites": [["Sr", "3a", 0, 0, 0], ["Y", "6c", 0, 0, 0.1469], ["Mg", "3b", 0, 0, 0.5], ["Mg", "6c", 0, 0, 0.3344], ["Mg", "18h", 0.164, 0.836, 0.2478]], "relaxed_in": "r²SCAN", "starting_structure": "a calculated one from the Alexandria database"}, "ground_state": {"method": "r²SCAN", "program": "our DFT code", "energy_above_hull_meV_per_atom": 14, "magnetic_order": "antiferromagnetic"}, "notes_on_the_results": {"notes": ["Within 1.5 eV of the Fermi level the density of states, per eV and atom and averaged over about 0.1 eV, is highest (0.76) at −0.05 eV. It stays above half of that from −1.48 to +1.03 eV. Within 1.5 eV of the Fermi level it is lowest (0.24) at +1.20 eV.", "The rest of the states lies in shells that aren't named, such as most elements' outer s, or in no orbital, as between the atoms. At the Fermi level it is so large that the named shells are a poor description. Most metals' empty p shells aren't projected on, so their neighbours' counts and shares take in part of that weight.", "The remaining notes are on the crystal's structure and ground state.", "Only some starts reach its moments, and DFT often gives such a metal moments that the real one lacks, so this one's may not be real."]}, "run_times": {"this_property": ["Our DFT code, r²SCAN single point with density of states, 4 runs (24 atoms, 7×7×7 k-mesh, 13×13×13 k-mesh for the density of states, spin-polarised): 5.7 to 7.9 min each on 16 vCPUs (AMD EPYC), summing to 29 min.", "Of these, the runs added for the analysis of the shells (methods run: r²SCAN) used 4.1 vCPU-hours.", "Of these, the runs added for the analysis of the Fermi level (methods run: r²SCAN) used 3.6 vCPU-hours.", "A calculation may also rest on runs that weren't added for it."]}}